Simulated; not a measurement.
{"formula": "Ni6AlAs", "space_group": "P4/mmm", "property": "magnetic ground state among collinear orders", "method": {"name": "r²SCAN", "program": "dft", "known_error": "On metals of V to Ni other than oxides and halides in our tests, it told rightly whether a magnet has a net moment or is an antiferromagnet in 82 of 96, made strong magnets' net moments 14% too large on average, and gave moments to 13 of 22 that have no magnetic order. Its competing phases and elements may have used any of our builds. Put on one zero, their energies agreed within 0.13 meV per atom in nine of ten, but about one magnetic run in fifty ended in another state."}, "notes": ["The moments are spins alone, and a site's is that within a sphere whose radius is about 0.4 of its atom's shortest bond.", "A label such as Ni1 counts that element's sites, in the structure's order."], "caution": "Some of these results are doubtful; see the notes after them.", "values": {"magnetic_order": "ferromagnetic", "kind_of_order_is_decided_in_this_method": false, "net_moment_μB_per_formula_unit": 0.36, "magnetisation_T": 0.048, "site_moments_μB": {"Ni1": 0.07, "Ni2": 0.07}, "spin_polarisation_at_fermi_level_percent": -41, "list_of_orders": [{"order": "parallel spins", "energy_meV_per_magnetic_atom": 0}, {"order": "no moments", "energy_meV_per_magnetic_atom": 0.4}]}, "structure": {"cell": {"a": 5.001, "c": 3.524}, "sites": [["Ni", "2e", 0, 0.5, 0.5], ["Ni", "4j", 0.2488, 0.2488, 0], ["Al", "1b", 0, 0, 0.5], ["As", "1d", 0.5, 0.5, 0.5]], "relaxed_in": "r²SCAN", "starting_structure": "a calculated one from the Alexandria database"}, "ground_state": {"method": "r²SCAN", "program": "dft", "energy_above_hull_meV_per_atom": 34}, "notes_on_the_results": {"notes": ["By their coarse meshes of k-points, the list's energies can be several meV off.", "The polarisation is averaged over about 0.1 eV, and is negative since it favours the minority spin.", "The magnetic order is undecided, since the lowest states are too close to rank with confidence. One of them has no moments, and the values are for another. DFT often gives a metal weak moments that the real one lacks, so this one's may not be real.", "No state is clearly lower than this one, of those found from seven collinear starts. The list's distances and energies, per Ni, are from rougher runs with fewer k-points, on the structure relaxed from parallel spins. With the full k-points, and relaxed only where that promised a gain, the best other state lies 0.3 meV per Ni higher. One rougher run, whose opposed spins are slight within the atomic spheres, ended 0.1 meV per Ni below parallel spins, and isn't counted among the other states."]}}